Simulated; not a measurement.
{"formula": "RbH2PO4", "space_group": "P2_1/m", "property": "effective masses", "method": {"name": "r²SCAN without spin–orbit coupling or phonons, as the bare bands' conductivity masses, averaged over each edge's carriers at 300 K", "program": "The DFT code and BoltzTraP2 26.3.1", "known_error": "We have no test on bands as narrow as its holes', whose masses depend strongly on the functional, and whose real carriers often hop as small polarons, while in our tests the electrons' masses of 12 semiconductors were 8% off HSE06's."}, "notes": ["A carrier's mass is the harmonic mean over directions.", "The distance to the next band is the least at one k-point, among the states within 0.1 eV of the edge.", "Coordinates of k are in the reciprocal axes of the conventional cell.", "The remaining notes are on the crystal's structure and ground state.", "The gap in r²SCAN is typically 20 to 30% too narrow, by our tests."], "caution": "The crystal's structure or ground state is in some doubt; see the notes after the results.", "values": {"electron_mass_mₑ": 0.5, "electron_masses_by_direction_mₑ": {"at 9° from c": 0.51, "across that direction": 0.5}, "electron_density_of_states_mass_mₑ": 0.5, "effective_density_of_conduction_states_at_300_K_per_cm3": 8.8e+18, "conduction_bottom_at": "Γ", "distance_to_the_next_conduction_band_eV": 2.22, "hole_mass_mₑ": 5.3, "hole_masses_by_direction_mₑ": {"along b": 2.5, "at 14° from a": 9.6, "at 14° from the normal to the ab plane": 17}, "hole_density_of_states_mass_mₑ": 5.8, "effective_density_of_valence_states_at_300_K_per_cm3": 3.5e+20, "valence_top_at": "zone-boundary point k = (0.5, 0, −0.5)", "distance_to_the_next_valence_band_eV": 0.19}, "structure": {"cell": {"a": 4.875, "b": 6.021, "c": 7.481, "beta": 107.49}, "sites": [["Rb", "2e", 0.2751, 0.25, 0.7444], ["H", "2a", 0, 0, 0], ["H", "2e", 0.6823, 0.25, 0.3718], ["P", "2e", 0.211, 0.25, 0.2451], ["O", "2e", 0.5015, 0.25, 0.4099], ["O", "2e", 0.9726, 0.25, 0.3341], ["O", "4f", 0.2126, 0.0401, 0.1262]], "relaxed_in": "r²SCAN", "starting_structure": "a calculated one from the Materials Project"}, "ground_state": {"method": "r²SCAN", "program": "dft", "energy_above_hull_meV_per_atom": 12, "magnetic_order": "none"}, "notes_on_the_results": {"notes": ["The remaining notes are on the crystal's structure and ground state.", "The crystal lies 12 meV per atom above another structure of this formula, one from the Materials Project in space group Fdd2."]}, "run_times": {"this_property": ["r²SCAN single point with band energies, 5 runs (16 atoms, 54 k-points): from 7 s (bands at 78 k-points) to 12 s (bands at 320 k-points) on 16 vCPUs (AMD EPYC), summing to 46 s.", "BoltzTraP2, band interpolation and Boltzmann transport (16 atoms, 4 bands, 483 irreducible k-points): 7 s on 4 vCPUs (AMD EPYC).", "Together these used 13 vCPU-minutes."]}}